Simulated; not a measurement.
{"formula": "(C10H10N2)(C4O4)", "space_group": "P-1", "property": "electric field gradients and quadrupole couplings", "method": {"name": "r²SCAN+rVV10", "program": "dft", "known_error": "In our tests on 74 crystals, 83 quadrupole couplings of various elements lay typically 10% from the measured ones, and within 25% four times in five, though small ones can be far off."}, "notes": ["The gradients are for atoms at rest. Vzz is the tensor's principal value of largest size. A coupling is the size of eQVzz/h, for the isotope's tabulated quadrupole moment Q (Stone, IAEA, INDC(NDS)-0833, 2021). A site's number counts its element's sites in the structure's order.", "Our tests had no ²H, and no ¹⁴N in a molecule. Where water or a CH₃, NH₃ or NH₄ group turns, a measured coupling is an average, and can be far smaller.", "The remaining notes are on the crystal's structure and ground state.", "In a crystal of molecules, the gap in r²SCAN+rVV10 was typically 35 to 45% narrower than by G₀W₀ in our tests."], "caution": "Some of these results are doubtful; see the notes after them.", "values": {"sites": {"C1": {"Vzz_1e21_V_per_m2": -2.46, "asymmetry": 0.49}, "C2": {"Vzz_1e21_V_per_m2": 2.94, "asymmetry": 0.32}, "C3": {"Vzz_1e21_V_per_m2": -3.67, "asymmetry": 0.9}, "C4": {"Vzz_1e21_V_per_m2": -3.36, "asymmetry": 0.9}, "C5": {"Vzz_1e21_V_per_m2": 3.25, "asymmetry": 0.27}, "C6": {"Vzz_1e21_V_per_m2": 3.31, "asymmetry": 0.3}, "C7": {"Vzz_1e21_V_per_m2": 3.46, "asymmetry": 0.35}, "H1": {"Vzz_1e21_V_per_m2": 1.25, "asymmetry": 0.28, "isotope": "2H", "quadrupole_coupling_size_MHz": 0.086, "highest_NQR_line_MHz": 0.071}, "H2": {"Vzz_1e21_V_per_m2": 2.62, "asymmetry": 0.09, "isotope": "2H", "quadrupole_coupling_size_MHz": 0.181, "highest_NQR_line_MHz": 0.14}, "H3": {"Vzz_1e21_V_per_m2": 2.75, "asymmetry": 0.06, "isotope": "2H", "quadrupole_coupling_size_MHz": 0.19, "highest_NQR_line_MHz": 0.145}, "H4": {"Vzz_1e21_V_per_m2": 2.71, "asymmetry": 0.09, "isotope": "2H", "quadrupole_coupling_size_MHz": 0.187, "highest_NQR_line_MHz": 0.144}, "H5": {"Vzz_1e21_V_per_m2": 2.74, "asymmetry": 0.1, "isotope": "2H", "quadrupole_coupling_size_MHz": 0.19, "highest_NQR_line_MHz": 0.147}, "O1": {"Vzz_1e21_V_per_m2": -11.0, "asymmetry": 0.78, "isotope": "17O", "quadrupole_coupling_size_MHz": 6.83, "highest_NQR_line_MHz": 1.87}, "O2": {"Vzz_1e21_V_per_m2": -13.7, "asymmetry": 0.35, "isotope": "17O", "quadrupole_coupling_size_MHz": 8.47, "highest_NQR_line_MHz": 2.48}, "N": {"Vzz_1e21_V_per_m2": -2.98, "asymmetry": 0.41, "Vzz_axis": "towards a neighbouring H", "isotope": "14N", "quadrupole_coupling_size_MHz": 1.47, "highest_NQR_line_MHz": 1.26}}}, "structure": {"cell": {"a": 3.7, "b": 8.577, "c": 9.749, "alpha": 113.36, "beta": 98.19, "gamma": 99.13}, "sites": [["C", "2i", 0.0225, 0.4294, 0.459], ["C", "2i", 0.0815, 0.2585, 0.3626], ["C", "2i", 0.3089, 0.7506, 0.2924], ["C", "2i", 0.3407, 0.8653, 0.1119], ["C", "2i", 0.3955, 0.5996, 0.1969], ["C", "2i", 0.428, 0.7178, 0.0117], ["C", "2i", 0.4566, 0.5806, 0.0532], ["H", "2i", 0.201, 0.9938, 0.3221], ["H", "2i", 0.2482, 0.7721, 0.4031], ["H", "2i", 0.3064, 0.9757, 0.0879], ["H", "2i", 0.4028, 0.4975, 0.2354], ["H", "2i", 0.47, 0.7125, 0.9026], ["O", "2i", 0.0697, 0.1504, 0.4218], ["O", "2i", 0.1389, 0.2323, 0.2333], ["N", "2i", 0.2845, 0.8785, 0.2483]], "relaxed_in": "r²SCAN+rVV10", "starting_structure": "a measured one from the Crystallography Open Database"}, "ground_state": {"method": "r²SCAN+rVV10", "program": "dft", "energy_above_hull_meV_per_atom": 284, "magnetic_order": "none"}, "notes_on_the_results": {"notes": ["By Löwdin's projections, N's p orbital along the axis of Vzz holds 1.38 electrons, and the two across it 1.25 each on average. These counts move charge from anions to cations, so they compare only between sites with like neighbours, and to about 0.03 electron. In our tests an imbalance of under 0.2 electron followed the gradient poorly.", "Where the asymmetry is near 1, Vzz's sign and axis say little.", "The remaining notes are on the crystal's structure and ground state.", "Its volume ends 6% smaller than in the measured structure from which it began. The calculation leaves out thermal and zero-point expansion."]}, "run_times": {"this_property": ["r²SCAN+rVV10 single point with electric field gradients (30 atoms, 160 k-points): 11 s on 16 vCPUs (Intel Xeon).", "r²SCAN+rVV10 single point (30 atoms, 160 k-points): 16 s on 16 vCPUs (AMD EPYC).", "Together these used 7.2 vCPU-minutes."]}}